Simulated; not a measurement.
{"formula": "ZrCo3Ga2", "space_group": "P-3m1", "property": "altermagnetism and spin splitting", "method": {"name": "r²SCAN", "program": "dft", "known_error": "Its classing of a given order agreed with a second analysis for all 137 antiferromagnets in our tests, so it is as sure as the calculated order and structure."}, "notes": ["In the calculated order, spins are opposed in 1/3 of the Co2–Co2 pairs at 2.89 Å and in 1/3 of the Co1–Co2 pairs at 2.94 Å. An element's sites are numbered as they come in the structure. The real crystal's pattern can be another.", "The remaining notes are on the crystal's structure and ground state.", "r²SCAN puts the magnetic metals Cr, Fe and Co too low in energy beside many of their compounds, so one that has been made can seem unstable, most of all where that element is among its competing phases.", "r²SCAN can give a metal moments that are too large, or that the real one lacks, and can choose the wrong order."], "caution": "The crystal's structure or ground state is in some doubt; see the notes after the results.", "values": {"is_altermagnet": false, "largest_spin_moment_within_a_sphere_μB": 1.21}, "structure": {"cell": {"a": 4.212, "c": 10.331}, "sites": [["Zr", "2d", "1/3", "2/3", 0.1713], ["Co", "2c", 0, 0, 0.2639], ["Co", "2d", "1/3", "2/3", 0.4243], ["Co", "2d", "1/3", "2/3", 0.9161], ["Ga", "1a", 0, 0, 0], ["Ga", "1b", 0, 0, 0.5], ["Ga", "2d", "1/3", "2/3", 0.6643]], "relaxed_in": "r²SCAN", "starting_structure": "a calculated one from the Alexandria database"}, "ground_state": {"method": "r²SCAN", "program": "dft", "energy_above_hull_meV_per_atom": 36, "magnetic_order": "antiferromagnetic"}, "notes_on_the_results": {"notes": ["It isn't an altermagnet, since a translation takes one spin's atoms to the other's, which makes the two spins' bands the same at every k-point. None of the orders that were searched is one.", "The remaining notes are on the crystal's structure and ground state.", "In its magnetic order, a distortion strains the crystal by up to 2.6% and shifts atoms by up to 0.04 Å, which is averaged out in the structure that is given."]}}